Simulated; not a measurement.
{"step": "CH2CC* + O* → CHCC* + OH*", "face": "Mo(321)", "about": "Part of a network of reactions for the thermal atomic layer deposition of Mo on itself. The slab was cut from the crystal at rev-vdW-DF2's lattice (a = 3.149 Å), and is 8.2 Å thick, with its lowest 45% of atoms held. It has narrow (110) terraces, between close-packed steps. In rev-vdW-DF2's tests of this slab with Cl, CO and an adatom, a finer k-mesh than the energies' moved an energy of adsorption by up to 0.02 eV (0.9%), a wider cell (where the site was the same) by 0.010 eV (0.5%), and more held layers by 0.007 eV (0.4%), where the percentages are of those energies' mean size.", "method": "Plane-wave PAW DFT in our DFT code. rev-vdW-DF2 made the structures and vibrations, from starts that learned potentials proposed, and r²SCAN+rVV10, optB88-vdW and RPBE are single points on those structures. optB88-vdW is close kin to rev-vdW-DF2, so their agreement shows little, and RPBE has no dispersion, so it binds large fragments too weakly. A star marks what is adsorbed. Each fragment is alone in its cell on a clean face, where a film that grows is crowded and rough. Energies are electronic, with no zero-point energy unless they say so. The slab is Mo66, with its lowest 30 atoms held, in a cell of 1.11 nm² by 25 Å, with a dipole correction. Its k-mesh is 2×2 shifted for structures and 3×3 for energies, which are extrapolated from a Gaussian smearing of 0.2 eV. Each energy had a search for lower electronic states. rev-vdW-DF2's also tested for a magnet, and the other methods have spin only where it found one. Wavenumbers are with the slab held still, so by the reduced mass the stretch of a bond to one of its atoms is too low, by up to about half where that atom is much the lighter. Reactants and products are each at their lowest found, and apart, from runs that aren't among those timed here. Atoms count as bonded within 1.22 times the sum of their covalent radii plus 0.1 Å, and hollows of different stacking aren't told apart.", "search": "The learned potential PET-MAD began 18 scans and 40 guesses with the bonds half made, and refined the lowest, which it also tried at 24 other places. Another learned potential climbed from 32 copies of the lowest tops. DFT tried 4 of the lowest paths, and a lower one may exist. Moves between sites and conformers are taken to be faster than the step. One calculator jumped between all these structures, which is the likely cause of any warning on its trajectory's energy.", "known_errors": ["Against 15 barriers of small molecules on Ru, Rh, Ir and NiAl, derived from measurements (three are those of functionals that match molecular beams, one of them RPBE), the mean absolute error was 0.41 eV (46% of the mean size) in rev-vdW-DF2, 0.50 (55%) in r²SCAN+rVV10, 0.35 (39%) in optB88-vdW and 0.16 (18%) in RPBE. On average rev-vdW-DF2 put the 7 from the gas 0.56 eV (77%) too low, the 5 splittings on the surface 0.29 eV (31%) too low and the 3 recombinations 0.28 eV (22%) too high. In rev-vdW-DF2, 29 differences between them of over 0.2 eV (0.87 on average) were 58% off, and 86% had the right sign. So rev-vdW-DF2 missed our pass mark (0.2 eV and 25%, with differences under 50% off and 85% right in sign). RPBE met it. Trends between faces are barely tested. No measured case had a halogen, a precursor or a large ligand, or was on Mo or a silicide.", "A random 162 steps were searched again on PET-MAD alone, about three times as hard and from another seed. In rev-vdW-DF2 its top was over 0.1 eV lower (about 14% of a typical barrier) in 24, and that much higher in 11. Only 10 of the lower ones were converged saddles that lead to the products, and those were at most 0.5 eV lower.", "As a test of the program alone, VASP made r²SCAN+rVV10 single points on the same structures for 1099 steps of smaller fragments without spin. Its barriers differed from our DFT code's by a mean 0.004 eV (0.6% of their mean size), and by at most 0.03."], "outcome": "The top is a saddle that was converged on DFT's forces, with a negative curvature along its mode. DFT relaxations from its two sides gave the structures before and after it. Those could stop at 0.05 eV/Å, so either may be a shelf and no true minimum.", "top_above_the_reactants_eV": {"rev-vdW-DF2": 1.44, "r²SCAN+rVV10": 1.57, "optB88-vdW": 1.52, "RPBE": 1.51, "range": "0.13 eV, 9% of their mean size (0.13 eV without RPBE)"}, "reaction_energy_eV": {"rev-vdW-DF2": 0.22, "r²SCAN+rVV10": 0.22, "optB88-vdW": 0.24, "RPBE": 0.15, "range": "0.09 eV, 43% of their mean size (0.02 eV without RPBE)", "signs": "agree"}, "rates": {"about": "By transition-state theory, at kT/h over the highest in free energy of the top and the two sides, with no tunnelling, diffusion or count of equivalent paths. Where two fragments meet, a constant is per site, and is to be multiplied by both coverages. The adsorbate's atoms vibrate harmonically on a rigid slab, with imaginary modes and those under 50 cm⁻¹ raised to that, which understates the entropy of what is loosely bound.", "°C": [200, 300, 400], "forward": {"rev-vdW-DF2_zero_point_change_to_the_top_eV": -0.15, "rev-vdW-DF2_prefactor_over_the_top_at_300_°C_per_s": "4.5e+12", "log10_rate_constant_per_s": {"rev-vdW-DF2": [-1.1, 1.4, 3.1], "r²SCAN+rVV10": [-2.5, 0.2, 2.1], "optB88-vdW": [-2.0, 0.6, 2.4], "RPBE": [-1.9, 0.7, 2.5], "range": [1.4, 1.2, 1.0], "range_without_RPBE": [1.4, 1.2, 1.0]}}, "backward": {"rev-vdW-DF2_zero_point_change_to_the_top_eV": -0.15, "rev-vdW-DF2_prefactor_over_the_top_at_300_°C_per_s": "3.7e+12", "log10_rate_constant_per_s": {"rev-vdW-DF2": [1.2, 3.2, 4.6], "r²SCAN+rVV10": [-0.3, 2.0, 3.6], "optB88-vdW": [0.4, 2.6, 4.1], "RPBE": [-0.3, 1.9, 3.5], "range": [1.5, 1.3, 1.1], "range_without_RPBE": [1.5, 1.2, 1.0]}}}, "in_rev-vdW-DF2": {"apart": {"CH2CC*": "C to 4 Mo; C to 3 Mo; C to 1 Mo", "O*": "O to 3 Mo", "CHCC*": "C to 3 Mo (×2); C to 2 Mo", "OH*": "O to 2 Mo"}, "along_the_path": {"before": {"eV_against_the_top_on_the_structures_mesh": -0.91, "parting_C3–H5_Å": 1.16, "forming_H5–O6_Å": 2.5, "bonded": "C to 3 Mo (×2); C to 2 Mo; H to 1 Mo; O to 2 Mo"}, "top": {"eV_against_the_top_on_the_structures_mesh": 0.0, "parting_C3–H5_Å": 1.42, "forming_H5–O6_Å": 1.29, "bonded": "C to 3 Mo (×2); C to 2 Mo; O to 2 Mo"}, "after": {"eV_against_the_top_on_the_structures_mesh": -0.88, "parting_C3–H5_Å": 2.97, "forming_H5–O6_Å": 0.97, "bonded": "C to 3 Mo (×2); C to 2 Mo; O to 2 Mo"}}, "at_the_top": {"bonds_to_the_slab_Å": {"C1–Mo(s)": [2.08, 2.15, 2.22], "C2–Mo(s)": [2.19, 2.35, 2.4], "C3–Mo(s)": [2.31, 2.32], "O6–Mo(s)": [1.99, 2.06]}, "own_bonds_Å": {"C1–C2": 1.41, "C2–C3": 1.4, "C3–H4": 1.1}, "bader_charge_e": -2.4, "bader_charges_e": {"C1": -0.74, "C2": -0.51, "C3": -0.54, "H4": 0.08, "H5": 0.39, "O6": -1.08}, "work_function_eV": {"clean": 4.45, "with_it": 4.65}, "d_band_centre_of_the_bonded_atoms_when_clean_eV": -0.18, "largest_move_of_a_slab_atom_Å": 0.13, "wavenumbers_cm-1": "1554i 210 245 282 309 331 360 381 453 546 565 675 912 938 1042 1289 1391 2978", "structure_Å": "C1 0.00 0.00 0.64; C2 0.88 1.09 0.51; C3 1.75 1.97 1.17; H4 1.95 1.79 2.24; H5 2.09 3.34 1.32; O6 2.87 4.34 1.50; Mo(s) 0.07 0.65 -1.48; Mo(s) 0.08 -1.97 -0.01; Mo(s) -2.06 -0.14 0.07; Mo(s) 0.95 3.11 -0.67; Mo(s) 3.00 1.19 -0.63; Mo(s) 2.02 5.48 0.11; Mo(s) 4.08 3.52 0.04"}}, "run_times": ["a search for a fragment's poses with the learned potential PET-MAD (71 atoms): 336 s on 16 vCPUs (Intel Xeon).", "a search for a step's saddles with the learned potential PET-MAD (72 atoms): 724 s on 16 vCPUs (Intel Xeon).", "rev-vdW-DF2 search for a saddle and its ends in our DFT code, with the learned potential PET-MAD choosing the steps, 2 runs (72 atoms): 483 to 771 s each on 16 vCPUs (AMD EPYC).", "rev-vdW-DF2 relaxation of a slab in our DFT code (66 atoms): 29 s on 16 vCPUs (AMD EPYC).", "rev-vdW-DF2 single point on a slab in our DFT code, with a search for lower electronic states, 3 runs (66 to 72 atoms): 16 to 494 s each on 16 vCPUs (AMD EPYC, Intel Xeon).", "r²SCAN+rVV10 single point on a slab in our DFT code, with a search for lower electronic states, 2 runs (66 to 72 atoms): 117 to 158 s each on 16 vCPUs (AMD EPYC).", "optB88-vdW single point on a slab in our DFT code, with a search for lower electronic states, 2 runs (66 to 72 atoms): 36 to 64 s each on 16 vCPUs (AMD EPYC).", "RPBE single point on a slab in our DFT code, with a search for lower electronic states, 2 runs (66 to 72 atoms): 34 to 63 s each on 16 vCPUs (AMD EPYC, Intel Xeon).", "searches for saddles and their ends with a learned potential, and not DFT (72 atoms): 31 s on one shared H100.", "rev-vdW-DF2 force constants of an adsorbate by finite differences in our DFT code (72 atoms): 624 s on 16 vCPUs (AMD EPYC)."]}